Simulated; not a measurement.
{"formula": "C9H20Br5N", "space_group": "I-4", "property": "refractive index and optical absorption", "method": {"name": "r²SCAN+rVV10 by independent particles, moved to HSE06's gap, without excitons, local fields, phonons or spin–orbit coupling", "program": "dft", "known_error": "In our tests on three crystals of molecules or rare-gas atoms the refractive index was 6 to 9% too high, partly because their relaxed cells are denser than the measured ones."}, "notes": ["The onsets rest on HSE06's gap, which is too narrow in such crystals, and leave out excitons, which lower a real edge and so take back much of that error, or reverse it. In our two tests, that gap lay 0.3 and 0.4 eV above the measured edge of absorption.", "Coordinates of k are in the reciprocal axes of the conventional cell.", "The remaining notes are on the crystal's structure and ground state.", "In a crystal of molecules, the gap in r²SCAN+rVV10 was typically 35 to 45% narrower than by G₀W₀ in our tests."], "caution": "Some of these results are doubtful; see the notes after them.", "structure": {"cell": {"a": 8.029, "c": 12.366}, "sites": [["C", "2a", 0, 0, 0], ["C", "8g", 0.0174, 0.2208, 0.649], ["C", "8g", 0.109, 0.1116, 0.5689], ["H", "8g", 0.0306, 0.8021, 0.39], ["H", "8g", 0.0566, 0.8503, 0.7068], ["H", "8g", 0.0619, 0.6868, 0.6097], ["H", "8g", 0.1124, 0.2878, 0.6949], ["H", "8g", 0.1782, 0.1886, 0.5122], ["N", "2b", 0, 0, 0.5], ["Br", "2c", 0, 0.5, 0.25], ["Br", "8g", 0.0116, 0.8015, 0.0928]], "relaxed_in": "r²SCAN+rVV10", "starting_structure": "a measured one from the Crystallography Open Database"}, "values": {"refractive_index_at_long_wavelengths": 1.78, "electronic_permittivity": 3.18, "refractive_index_at_589_nm": 1.84, "refractive_index_at_589_nm_by_polarisation": {"across c": 1.82, "along c": 1.86}, "birefringence_at_long_wavelengths": 0.031, "birefringence_at_589_nm": 0.041, "abbe_number": 18, "onset_of_direct_absorption_at_1_per_μm_eV": 4.06, "onset_above_band_gap_eV": 0.38, "onset_of_direct_absorption_at_10_per_μm_eV": 4.07, "direct_absorption_at_589_nm_per_μm": 0, "efficiency_of_an_ideal_solar_cell_0.5_μm_thick_by_direct_absorption_percent": 0.0}, "ground_state": {"method": "r²SCAN+rVV10", "program": "dft", "energy_above_hull_meV_per_atom": 114, "magnetic_order": "none"}, "notes_on_the_results": {"notes": ["Every transition is moved up by 0.84 eV, which makes the least direct gap 4.06 eV, as in HSE06. The band gap in HSE06 is 3.68 eV, and without phonons nothing is absorbed between the two.", "The transition across r²SCAN+rVV10's least direct gap, at a point near k = (0.17, 0.17, 0), is allowed: its Kane energy 2|p|²/m is 1.29 eV, as a mean over polarisations (0.04 across c and 3.8 along c). Another strong transition lies only 0.11 eV higher, and isn't counted.", "The polarisations' onsets lie close together: their spread, from where one reaches 1 per μm to where all do, is 0.03 eV.", "Up to 11 eV, the mean ε₂, smoothed by 0.1 eV, has 5 peaks, of which the lowest in energy and the most prominent are 6.2 at 4.3 eV, 3.2 at 6.1 eV, 1.8 at 8.3 eV and 3.7 at 9.5 eV.", "Spin–orbit coupling, which is left out, narrows the band gap by 0.09 eV, and may move the onsets by as much."]}, "run_times": {"this_property": ["HSE06 single point with band energies, 2 runs (35 atoms, 3×3×3 k-mesh): 20 s (bands at 1 k-point) and 22 s (bands at 5 k-points) on 16 vCPUs (AMD EPYC).", "r²SCAN+rVV10 single point with independent-particle optics (35 atoms, 4×4×4 k-mesh, 140 bands, k·p interpolation between the k-points): 21 s on 16 vCPUs (AMD EPYC).", "r²SCAN+rVV10 single point with independent-particle optics (35 atoms, 4×4×4 k-mesh, 1 k-point for the optics, 52 empty bands): 18 s on 16 vCPUs (AMD EPYC).", "Together these used 22 vCPU-minutes."]}}